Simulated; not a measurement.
{"formula": "RbLiNpCl6", "space_group": "P-31c", "property": "refractive index and optical absorption", "method": {"name": "r²SCAN+rVV10 by independent particles, moved to HSE06's gap, without excitons, local fields, phonons or spin–orbit coupling", "program": "dft", "known_error": "We have no test on magnets, and in our tests on 54 other crystals with direct gaps over 1.2 eV, it missed the refractive index measured below the gap by 3% on average."}, "notes": ["In a magnet one shift for all transitions is crude, and those within an ion's own shell, which colour many such crystals, are missing. With Np, spin–orbit coupling could lower the edge by anything from almost nothing to about 1.2 eV, and no value from this spectrum is corrected for that. If p, d or f levels of Np form a band edge, spin–orbit coupling mixes them, which can brighten a weak or forbidden transition, though not one that parity forbids, and can shrink the spread between polarisations. r²SCAN+rVV10 misplaces the f levels of Np, so the transitions from or to them are unreliable.", "Spin–orbit coupling, which is left out, splits a partly filled f shell, and may change the gap and this spectrum markedly.", "The onsets share the error of HSE06's gap. We have no test on such magnets, and in our tests on four magnetic dioxides of actinides HSE06 missed the measured gap by 0.3 eV on average.", "The remaining notes are on the crystal's structure and ground state.", "A partly filled 5f shell has several states in r²SCAN, and a calculation can end in one that is up to 0.1 eV per atom above the lowest, with another gap and another ranking of the magnetic orders.", "The ground state's moments on neptunium are the spins alone, without the orbital moments that spin–orbit coupling brings. The real moments on neptunium, and their order, may be quite different, or they may vanish.", "r²SCAN puts the filled 5f levels of neptunium too high and the empty ones too low, so the real gap may be much wider than r²SCAN's, as it was by 1.5 to 2 eV in our tests of three dioxides.", "With spin–orbit coupling a gap in r²SCAN+rVV10 is usually too narrow, so it needn't be nearer the real one than the gap without.", "r²SCAN+rVV10 can choose the wrong magnetic order, or give one to a crystal that really has none."], "caution": "Some of these results are doubtful; see the notes after them.", "values": {"refractive_index_at_long_wavelengths": 1.65, "electronic_permittivity": 2.74, "refractive_index_at_589_nm": 1.68, "refractive_index_at_589_nm_by_polarisation": {"across c": 1.68, "along c": 1.67}, "birefringence_at_long_wavelengths": 0.014, "birefringence_at_589_nm": 0.017, "abbe_number": 36, "onset_of_direct_absorption_at_1_per_μm_eV": 3.74, "onset_above_band_gap_eV": 0.01, "onset_of_direct_absorption_at_10_per_μm_eV": 4.95, "direct_absorption_at_589_nm_per_μm": 0, "efficiency_of_an_ideal_solar_cell_0.5_μm_thick_by_direct_absorption_percent": 0.3}, "structure": {"cell": {"a": 6.672, "c": 14.42}, "sites": [["Rb", "2b", 0, 0, 0], ["Li", "2c", "1/3", "2/3", 0.25], ["Np", "2d", "2/3", "1/3", 0.25], ["Cl", "12i", -0.005, 0.3638, 0.6472]], "relaxed_in": "r²SCAN+rVV10", "starting_structure": "a calculated one from the Alexandria database"}, "ground_state": {"method": "r²SCAN+rVV10", "program": "dft", "energy_above_hull_meV_per_atom": 18, "magnetic_order": "ferromagnetic", "kind_of_order_is_decided_in_this_method": false}, "notes_on_the_results": {"notes": ["Every transition is moved up by 1.84 eV, which makes the least direct gap 3.74 eV, as in HSE06. That is also its band gap, to within 0.02 eV.", "The transition across r²SCAN+rVV10's least direct gap, at M, is forbidden or nearly so: its Kane energy 2|p|²/m is under 0.01 eV. The first transition at that point whose mean Kane energy is 1 eV or more lies 3.02 eV higher.", "Some polarisation reaches 1 per μm at 3.74 eV, but from 3.87 to 4.89 eV none does, and only at 4.89 eV do they all. By axis, it is first reached at 3.74 eV across c and 4.89 eV along c. In between, the strongest absorption falls back to 0.00 per μm, at 4.19 eV.", "Up to 11 eV, the mean ε₂, smoothed by 0.1 eV, has 5 peaks, of which the lowest in energy and the most prominent are 0.93 at 5.1 eV, 3.9 at 6.9 eV, 1.3 at 7.9 eV and 2.8 at 9.1 eV.", "A weaker band lies below the main absorption, and the onset at 1 per μm may be either's.", "The remaining notes are on the crystal's structure and ground state.", "The magnetic order is undecided, since the lowest states are too close to rank with confidence."]}, "run_times": {"this_property": ["HSE06 single point with band energies, with its SCF unconverged (18 atoms, 18 k-points, bands at 2 k-points, spin-polarised): 40 s on 16 vCPUs (AMD EPYC).", "HSE06 single point with band energies (18 atoms, 18 k-points, bands at 2 k-points, spin-polarised): 3.2 min on 16 vCPUs (Intel Xeon).", "HSE06 single point with band energies (18 atoms, 18 k-points, bands at 2 k-points, spin-polarised): 2.2 min on 32 vCPUs (Intel Xeon).", "PBEsol+U single point, 7 runs (18 atoms, 9 k-points, spin-polarised): 20 s to 5.7 min each on 4 vCPUs (Intel Xeon), summing to 20 min.", "PBEsol+U search for the lowest filling of the orbitals (18 atoms, 9 k-points, spin-polarised, light settings): 9.8 min on 4 vCPUs (Intel Xeon).", "r²SCAN+rVV10 single point with independent-particle optics, 2 runs (18 atoms, 75 k-points, spin-polarised): 1.9 min (1 k-point for the optics, 59 empty bands) and 4.6 min (121 empty bands, k·p interpolation between the k-points) on 16 vCPUs (Intel Xeon).", "Together these used 5.9 vCPU-hours."]}}